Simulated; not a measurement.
{"defect": "a vacancy of O", "place": "3.3 Å into the β-Ga₂O₃ from interface 1, β-Ga₂O₃(-201) under amorphous Al₂O₃", "stack": "amorphous Al₂O₃ on β-Ga₂O₃(-201)", "series": ["the O vacancy in a stack of amorphous Al₂O₃ on β-Ga₂O₃(-201), by its depth at interface 1, β-Ga₂O₃(-201) under amorphous Al₂O₃"], "model": "The clean cell has 270 atoms and is 10.6 × 10.6 Å in the plane. It repeats 14 Å of β-Ga₂O₃ and 11 Å of amorphous Al₂O₃, with no vacuum. The periodic stack has 14 Å of β-Ga₂O₃(-201), at its own lattice, and 11 Å of amorphous Al₂O₃, with two abrupt interfaces and no hydrogen. The glass was melted and quenched between the crystal's faces, with springs to keep the crystal whole, on the learned potential NEP89, and then annealed on the learned potential PET-MAD, while a restraint kept the layers from polarising along the normal. This one was chosen from 8 that r²SCAN relaxed, by their energies, gaps, built-in fields and odd coordinations. r²SCAN aged it by keeping whichever of 350 local disturbances lowered it, and relaxed its atoms and its period. It keeps a mean in-plane tension of 4 GPa, the interfaces' own included. It is one model of many possible local structures. The Al₂O₃ has partly ordered, following the crystal, with its O in five planes, so it is no true glass, though its band edges are taken as the glass's.", "method": "Plane-wave PAW DFT in our DFT code, with waves that fade out about a cutoff of 510 eV and end at 561, the one k-point (¼, ¼, ¼) and 0.01 eV of Gaussian smearing. The meta-GGA r²SCAN and the screened hybrid HSE06 each relaxed all the atoms, at a fixed lattice. The learned potential PET-MAD, which knows no charge, relaxed 46 starts near this site and proposed 14 forms. Rough neutral single points, and then the relaxed states' orbitals, suggested which charges could be stable with the Fermi level between about 0.0 and 4.4 eV on HSE06's scale below. No charge past ±4 was tried, nor past ±2 in a cell that differs from the clean one only by an O atom or an added H. r²SCAN relaxed the likeliest forms, and some that were built by rule, with the charge +2, +1, 0 or −1. In each charge that it held, it also relaxed any new form among the lowest two that another learned potential found from those forms and 32 or more distortions. That search had two rounds, whose starts and forms are counted together, repeats included. The second had more and other distortions, and handed up to twice as many forms to r²SCAN. HSE06 relaxed the lowest of them and further starts, with the charge +2, +1, 0 or −1. Each charge's lowest state was then solved again, in every functional, with a free spin and a search for lower electronic states. A charge counts only if it stays at the defect. Its periodic images are removed by this study's own solution of Komsa and Pasquarello's model, with a Gaussian charge and a fitted dipole between layers of calculated permittivity, lined up at the far atoms. As a check, HSE06 relaxed each state again in a cell of twice the area, without that search. A layer's band edges are calculated apart, in the same functional on a k-mesh, and lined up by the potential at its inner atoms. They are the bulk material's, and lack a thin layer's confinement, though a monolayer's are those of the lone sheet. A crystal's have r²SCAN's shift from spin–orbit coupling, which nothing else has, and a glass's lie in the tails of its bands. No energy has vibrations or temperature.", "known_errors": "Against 10 measured levels of dangling bonds at Si and SiC under SiO₂, HSE06 was 0.58 eV off on average (28% of the gap). That failed our check, as it did no better between like cases than predicting no change. On Si its +1/0 levels were on average 0.31 eV too low (28%), and its 0/−1 levels 0.13 eV too high (12%). On SiC those of a C adatom over a second-layer C, which may not be the measured centre, were 2.01 eV too high (62%). Against 46 measured levels of main-group defects in bulk crystals, placed in the middle of such stacks' channels, HSE06 gave a value for 43, and was 0.13 eV off on average (7% of the gap). That missed our marks, but beat predicting no change between like cases. Against 24 measured levels of transition metals placed likewise, HSE06 was 0.18 eV off on average (13% of the gap). That passed our check. Against 9 measured levels in insulators, which are less surely assigned, HSE06 gave a value for 7, and was 0.54 eV off on average (8% of the insulator's calculated gap), mostly too low. That missed our marks, but beat predicting no change between like cases. Against 36 measured valence offsets at insulators, HSE06 was 0.73 eV off on average (36% of their size), mostly too low. That missed our marks, but beat predicting no change between like cases. HSE06's isotropic hyperfine couplings were a median of 22% from 9 measured ones. That missed our marks, but beat predicting no change between like cases. This stack's HSE06 barrier for holes from β-Ga₂O₃ into amorphous Al₂O₃, as a mean over its interfaces, is 0.77 eV (14% of the latter layer's calculated gap) under the median of 3 laboratories' measurements, which span 0.8 eV. A 4×4 k-mesh moved r²SCAN's formation energies of seven defects by up to 0.03 eV (about 1%) in a stack on Si that is 12 Å wide, and a Si vacancy's by 0.18 eV (about 5%) in one of 11 Å. The search for forms had one round unless the method says two, and it can miss a lower one, above all in a glass. After one round, a harder search put some charge over 0.1 eV lower in r²SCAN in 18 of 70 random defects, by 0.55 eV on average (19% of those formation energies) and up to 1.3. After two, a third round did so in 8 of 50 others, by 0.47 eV on average (23% of those formation energies) and up to 1.0. A state with fewer than two unpaired electrons had our DFT code's light search for lower electronic states, and its standard one lowered none of 180 such states. In 139 defects, VASP's r²SCAN levels on the same structures differed by 0.02 eV on average (0.8% of the first layer's HSE06 gap).", "notes": ["In HSE06 the valence band of amorphous Al₂O₃ reaches into the gap of β-Ga₂O₃, to 0.69 eV, so a level or a Fermi level under that lies in that band."], "conventions": "Edges, levels and orbitals count from each functional's own valence edge of β-Ga₂O₃, where that layer comes nearest to the defect. A formation energy has the Fermi level there, and exchanges atoms with O₂ molecules. Atoms keep their numbers in the clean stack. The near atoms' places count from the defect's centre, with z across the layers. Each is at its periodic image nearest that, so a bond may cross the cell's edge. An IAO charge is an atom's charge in our DFT code's intrinsic atomic orbitals. A distortion includes any shift of whole layers against each other, which so small a cell can exaggerate.", "the_site_in_the_clean_stack_in_HSE06": {"atoms": [{"atom": "O103", "bonds_angstrom": ["Ga 1.837", "Ga 1.946", "Ga 1.956"], "bond_angles_degrees": [102.9, 121.9, 122.3], "iao_charge": -0.77}], "distances_between_its_neighbours_angstrom": [3.05, 3.31, 3.32]}, "band_edges_eV": {"HSE06": {"β-Ga₂O₃": {"valence": 0.0, "conduction": 4.19}, "amorphous Al₂O₃": {"valence": 0.69, "conduction": 6.13}}, "HISS": {"β-Ga₂O₃": {"valence": 0.0, "conduction": 5.35}, "amorphous Al₂O₃": {"valence": 0.75, "conduction": 7.26}}, "TASK": {"β-Ga₂O₃": {"valence": 0.0, "conduction": 4.22}, "amorphous Al₂O₃": {"valence": 0.74, "conduction": 6.86}}, "r²SCAN": {"β-Ga₂O₃": {"valence": 0.0, "conduction": 3.02}, "amorphous Al₂O₃": {"valence": 0.68, "conduction": 5.05}}, "G₀W₀ from HSE06, in the bulk crystal, on HSE06's scale, with no like correction to the defect's levels": {"known_error": "G₀W₀'s edges aren't shown to be better than the hybrids'. It has no vertex terms or vibrations, its gap of Si is 1.41 eV, or 26% over the 1.12 measured at room temperature, and a start from r²SCAN made seven crystals' gaps 6 to 15% narrower.", "β-Ga₂O₃": {"valence": -1.09, "conduction": 4.38}}}, "lowest held charges as the Fermi level rises through the gap of β-Ga₂O₃": {"HSE06": ["+2", "0"], "HISS": ["+2", "0"], "TASK": ["+2", "0"], "r²SCAN": ["+2", "0"]}, "charge_transition_levels": [{"charges": "+2/+1", "eV": {"HSE06": 3.26, "HISS": 3.91, "TASK": 2.49, "r²SCAN": 2.27}, "against β-Ga₂O₃": {"in the gap": ["HSE06", "HISS", "TASK", "r²SCAN"]}, "in_HSE06": {"both_charges_can_be_the_lowest": false, "mass_weighted_distortion_angstrom_root_u": 10.2, "from the edges of β-Ga₂O₃, eV": {"over_valence": 3.26, "under_conduction": 0.94}, "from the edges of amorphous Al₂O₃, eV": {"over_valence": 2.57, "under_conduction": 2.87}, "at the fixed atoms of charge +1": {"vertical_level_eV": 1.31, "relaxation_energy_eV": 1.95}, "eV in a cell of twice the area": 3.23}}, {"charges": "+2/0", "eV": {"HSE06": 3.06, "HISS": 3.76, "TASK": 2.32, "r²SCAN": 2.13}, "against β-Ga₂O₃": {"in the gap": ["HSE06", "HISS", "TASK", "r²SCAN"]}, "in_HSE06": {"both_charges_can_be_the_lowest": true, "mass_weighted_distortion_angstrom_root_u": 14.2, "note": "The two charges differ in their bonds, so the distortion and any relaxation energy include that rebonding, which may have a barrier.", "from the edges of β-Ga₂O₃, eV": {"over_valence": 3.06, "under_conduction": 1.13}, "from the edges of amorphous Al₂O₃, eV": {"over_valence": 2.37, "under_conduction": 3.07}, "eV in a cell of twice the area": 3.04}}, {"charges": "+1/0", "eV": {"HSE06": 2.86, "HISS": 3.6, "TASK": 2.14, "r²SCAN": 1.99}, "against β-Ga₂O₃": {"in the gap": ["HSE06", "HISS", "TASK", "r²SCAN"]}, "in_HSE06": {"both_charges_can_be_the_lowest": false, "mass_weighted_distortion_angstrom_root_u": 6.7, "note": "The two charges differ in their bonds, so the distortion and any relaxation energy include that rebonding, which may have a barrier.", "from the edges of β-Ga₂O₃, eV": {"over_valence": 2.86, "under_conduction": 1.33}, "from the edges of amorphous Al₂O₃, eV": {"over_valence": 2.17, "under_conduction": 3.26}, "at the fixed atoms of charge +1": {"vertical_level_eV": 4.13, "relaxation_energy_eV": 1.26}, "at the fixed atoms of charge 0": {"vertical_level_eV": 0.91, "relaxation_energy_eV": 1.95}, "eV in a cell of twice the area": 2.85}}], "U = E(q+1) + E(q−1) − 2E(q), in eV, by q": {"+1": {"HSE06": -0.39, "HISS": -0.32, "TASK": -0.34, "r²SCAN": -0.29}}, "charge_states": [{"charge": "+2", "formation_energy_eV": {"HSE06": -1.41, "HISS": -2.38, "r²SCAN": 0.66}, "in_HSE06": {"net_spin_moment_mu_B": 0, "atoms": [{"atom": "Ga41", "bonds_angstrom": {"O99": 1.799, "O63": 1.799, "O96": 1.801}, "bond_angles_degrees": [114.1, 114.6, 114.8], "iao_charge": 1.16, "iao_charge_in_the_clean_stack": 1.14}, {"atom": "Ga47", "bonds_angstrom": {"O145": 1.865, "O129": 1.885, "O112": 1.935, "O105": 1.955, "O121": 2.062}, "iao_charge": 1.14, "iao_charge_in_the_clean_stack": 1.12}, {"atom": "Ga46", "bonds_angstrom": {"O144": 1.867, "O125": 1.897, "O111": 1.942, "O106": 1.946, "O121": 2.023}, "iao_charge": 1.14, "iao_charge_in_the_clean_stack": 1.12}], "distances_across_the_defect_angstrom": {"Ga47–Ga46": 3.42, "Ga41–Ga47": 4.6, "Ga41–Ga46": 4.63}, "largest_move_of_a_host_atom_angstrom": {"within 5 Å": 1.13, "beyond": 0.2}, "included_correction_for_periodic_images_eV": 0.29, "near_atoms_angstrom": {"Ga47": [-1.79, -0.6, 1.25], "Ga46": [0.66, 1.8, 1.26], "O121": [-1.06, 1.14, 2.09], "O112": [-2.65, 0.64, 0.04], "O144": [1.65, 0.46, 2.12], "O145": [-0.52, -1.64, 2.14], "O111": [-0.55, 2.71, 0.06], "O96": [2.84, -0.76, -0.16], "O99": [0.68, -2.87, -0.14], "Ga41": [1.91, -1.98, -1.1], "O73": [0.72, 1.41, -2.57], "O105": [-2.19, -2.08, 0.04], "O79": [-1.44, -0.69, -2.58], "O106": [2.15, 2.14, 0.05], "Ga56": [1.17, -1.2, 2.73], "Ga37": [-0.43, 2.64, -1.84], "O63": [1.36, -1.41, -2.72], "O129": [-3.4, -0.92, 2.16], "O125": [1.07, 3.4, 2.2]}}, "change of HSE06's formation energy in a cell of twice the area, eV": 0.03}, {"charge": "+1", "formation_energy_eV": {"HSE06": 1.85, "HISS": 1.53, "r²SCAN": 2.93}, "in_HSE06": {"net_spin_moment_mu_B": 1, "atoms": [{"atom": "Ga41", "bonds_angstrom": {"O99": 1.843, "O96": 1.844, "O63": 1.864}, "bond_angles_degrees": [104.8, 104.9, 110.7], "iao_charge": 0.85, "iao_charge_in_the_clean_stack": 1.14}, {"atom": "Ga47", "bonds_angstrom": {"O145": 1.874, "O129": 1.918, "O112": 1.936, "O105": 1.943, "O121": 2.082}, "iao_charge": 1.09, "iao_charge_in_the_clean_stack": 1.12}, {"atom": "Ga46", "bonds_angstrom": {"O144": 1.873, "O125": 1.929, "O106": 1.936, "O111": 1.941, "O121": 2.037}, "iao_charge": 1.09, "iao_charge_in_the_clean_stack": 1.12}], "distances_across_the_defect_angstrom": {"Ga47–Ga46": 3.37, "Ga41–Ga47": 3.53, "Ga41–Ga46": 3.58}, "largest_move_of_a_host_atom_angstrom": {"within 5 Å": 0.27, "beyond": 0.08}, "hirshfeld_spins": {"Ga41": 0.43, "Ga47": 0.07, "Ga46": 0.07}, "hyperfine_couplings_MHz": [{"atom": "Ga41", "isotope": "Ga-69", "isotropic": 2376.5, "principal_values": [2293.6, 2294.0, 2542.0]}, {"atom": "Ga47", "isotope": "Ga-69", "isotropic": 68.2, "principal_values": [60.6, 61.2, 82.7]}, {"atom": "O99", "isotope": "O-17", "isotropic": -46.5, "principal_values": [-68.1, -36.1, -35.4]}, {"atom": "O96", "isotope": "O-17", "isotropic": -46.8, "principal_values": [-67.4, -36.9, -36.2]}], "localised_orbitals": [{"eV": 1.87, "spin": "up", "filling": 1.0, "share_on_the_near_atoms": 0.9, "largest_shares": {"Ga41": 0.41, "O99": 0.07, "O96": 0.07}}, {"eV": 3.8, "spin": "down", "filling": 0.0, "share_on_the_near_atoms": 0.79, "largest_shares": {"Ga41": 0.31, "Ga47": 0.07, "Ga46": 0.06, "O99": 0.05}}], "included_correction_for_periodic_images_eV": 0.07, "near_atoms_angstrom": {"Ga41": [1.15, -1.19, -0.79], "Ga47": [-1.72, -0.62, 1.18], "Ga46": [0.68, 1.74, 1.2], "O121": [-1.05, 1.13, 2.09], "O112": [-2.65, 0.63, 0.03], "O144": [1.66, 0.45, 2.15], "O111": [-0.54, 2.71, 0.05], "O145": [-0.51, -1.65, 2.16], "O96": [2.84, -0.75, -0.22], "O99": [0.68, -2.88, -0.21], "O73": [0.71, 1.42, -2.58], "O105": [-2.18, -2.12, 0.03], "O106": [2.18, 2.14, 0.05], "O79": [-1.46, -0.69, -2.6], "Ga56": [1.19, -1.22, 2.73], "Ga37": [-0.45, 2.63, -1.84], "O63": [1.3, -1.36, -2.64], "O129": [-3.36, -0.93, 2.14], "O125": [1.08, 3.35, 2.18]}}, "change of HSE06's formation energy in a cell of twice the area, eV": 0.01}, {"charge": "0", "formation_energy_eV": {"HSE06": 4.71, "HISS": 5.13, "r²SCAN": 4.92}, "in_HSE06": {"net_spin_moment_mu_B": 0, "atoms": [{"atom": "Ga41", "bonds_angstrom": {"O96": 1.884, "O99": 1.895, "O63": 1.935, "Ga47": 2.642}, "bond_angles_degrees": [85.4, 97.7, 98.1, 104.3, 129.7, 130.2], "iao_charge": 0.74, "iao_charge_in_the_clean_stack": 1.14}, {"atom": "Ga47", "bonds_angstrom": {"O105": 1.919, "O145": 1.932, "O112": 1.972, "Ga41": 2.642}, "bond_angles_degrees": [89.8, 93.1, 93.9, 93.9, 121.0, 147.8], "iao_charge": 0.82, "iao_charge_in_the_clean_stack": 1.12}, {"atom": "Ga46", "bonds_angstrom": {"O144": 1.88, "O106": 1.939, "O125": 1.945, "O111": 1.959, "O121": 1.975}, "iao_charge": 1.08, "iao_charge_in_the_clean_stack": 1.12}, {"atom": "O129", "bonds_angstrom": {"Al171": 1.779, "Ga54": 1.94, "Ga48": 2.015}, "bond_angles_degrees": [99.7, 120.8, 124.6], "iao_charge": -0.82, "iao_charge_in_the_clean_stack": -0.79}], "distances_across_the_defect_angstrom": {"Ga41–Ga47": 2.64, "Ga47–Ga46": 3.11, "Ga41–Ga46": 3.42}, "new_bonds_angstrom": {"Ga41–Ga47": 2.64}, "broken_bonds_angstrom": {"Ga47–O129": 2.6}, "largest_move_of_a_host_atom_angstrom": {"within 5 Å": 0.47, "beyond": 0.06}, "localised_orbitals": [{"eV": 1.37, "spin": "both", "filling": 1.0, "share_on_the_near_atoms": 0.89, "largest_shares": {"Ga41": 0.27, "Ga47": 0.21, "O99": 0.08, "O96": 0.05}}, {"eV": 6.06, "spin": "both", "filling": 0.0, "share_on_the_near_atoms": 0.39, "largest_shares": {"Ga41": 0.09, "Ga47": 0.08, "Ga46": 0.04, "O121": 0.03}}], "included_correction_for_periodic_images_eV": 0.0, "near_atoms_angstrom": {"Ga47": [-1.25, -0.66, 0.67], "Ga41": [0.97, -1.11, -0.69], "Ga46": [0.69, 1.72, 1.21], "O121": [-1.0, 1.22, 2.09], "O112": [-2.61, 0.6, 0.01], "O145": [-0.52, -1.63, 2.17], "O111": [-0.52, 2.73, 0.04], "O144": [1.68, 0.45, 2.19], "O96": [2.77, -0.77, -0.21], "O99": [0.7, -2.93, -0.24], "O73": [0.68, 1.44, -2.59], "O106": [2.2, 2.12, 0.07], "O105": [-2.16, -2.19, -0.05], "O79": [-1.51, -0.67, -2.64], "O63": [1.25, -1.33, -2.59], "Ga56": [1.18, -1.22, 2.72], "Ga37": [-0.46, 2.65, -1.83], "O129": [-3.4, -1.0, 2.09], "O125": [1.1, 3.35, 2.19], "Ga54": [-4.48, 0.24, 1.06], "Ga48": [-3.71, -2.68, 1.03], "Al171": [-3.37, -0.92, 3.87]}}, "change of HSE06's formation energy in a cell of twice the area, eV": -0.01, "higher_forms_without_the_electronic_search": {"r²SCAN": [{"eV_higher": 0.03, "net_spin_moment_mu_B": 0, "new_bonds_angstrom": {"Ga41–Ga46": 2.67}, "broken_bonds_angstrom": {"Ga46–O125": 2.64}}]}}], "to_add_to_HSE06's_formation_energies_eV": {"with O from β-Ga₂O₃ that is in equilibrium with the element Ga": -3.27}, "charges_tried_and_not_held": {"HSE06": {"−1": "an electron lay in the stack's own empty states, wholly or in part"}, "r²SCAN": {"−1": "an electron lay in the stack's own empty states, wholly or in part"}}, "agreement_of_the_functionals": {"formation_energies_of_one_sign": "2 of 3"}, "run_times": ["r²SCAN relaxation in our DFT code, 8 runs (269 to 270 atoms): 60 to 419 s each on 16 vCPUs (AMD EPYC, Intel Xeon, Intel Xeon Platinum 8259CL).", "search of the defect's forms with the learned potential PET-MAD, 2 runs (269 atoms): 216 to 351 s each on 16 vCPUs (Intel Xeon).", "r²SCAN single point with a search for lower states in our DFT code (270 atoms): 108 s on 16 vCPUs (AMD EPYC).", "r²SCAN rough single points on the proposed forms in our DFT code, 2 runs (269 atoms): 123 to 156 s each on 16 vCPUs (AMD EPYC 9755).", "r²SCAN relaxation in our DFT code, 7 runs (269 atoms): 14 to 20 s each on one H100.", "relaxations with a learned potential, and not DFT, 6 runs (269 atoms): 9 to 14 s each on one shared H100.", "r²SCAN single point with a search for lower states in our DFT code, 3 runs (269 atoms): 11 to 17 s each on one H100.", "HSE06 relaxation in our DFT code (270 atoms): 278 s on 16 vCPUs (AMD EPYC).", "HSE06 single point with a search for lower states in our DFT code (270 atoms): 558 s on 32 vCPUs (AMD EPYC).", "HSE06 relaxation in our DFT code, 8 runs (269 to 540 atoms): 14 to 61 s each on one H100.", "HSE06 single point with a search for lower states in our DFT code, 6 runs (269 atoms): 35 to 117 s each on one H100.", "HISS single point with a search for lower states in our DFT code, 3 runs (269 atoms): 49 to 83 s each on one H100.", "HISS single point with a search for lower states in our DFT code (270 atoms): 734 s on 32 vCPUs (AMD EPYC).", "TASK single point with a search for lower states in our DFT code, 3 runs (269 atoms): 12 to 13 s each on one H100.", "TASK single point with a search for lower states in our DFT code (270 atoms): 107 s on 16 vCPUs (AMD EPYC)."]}